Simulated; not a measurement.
{"formula": "La3Ag2Al7", "space_group": "R-3m", "property": "orbital make-up of the electronic states", "method": {"name": "r²SCAN, with Löwdin's projections of the states", "program": "our DFT code", "known_error": "In our tests on 61 crystals, our DFT code and VASP agreed within 0.05 eV on a centre and 1 point on a share nine times in ten, but another choice of orbitals often changes a share by 10 to 60% of itself, and typically moves a centre by 0.1 eV, or by 0.3 for an early metal's d and 0.7 for a metal's p."}, "notes": ["Our DFT code projects the states on free atoms' orbitals, made orthogonal by Löwdin's method, and our own script averages over energy, so counts and shares are approximate.", "A shell's centre is the mean energy of the middle 80% of its filled states, over all its element's atoms, and its marks are the means around their 10% and 90% points. Its count includes its share of the bonds, so a formally empty shell has one too.", "Energies are from the Fermi level, and states are counted down to −12 eV, or −17 for La 5d and Al 3p. A shell may have gaps between its marks, so its centre is a mean and needn't be a level. Weight in a distant band can pull a mark far out, and the centre too.", "Densities of states are of both spins, and are converged to about 5%, except beside narrow peaks and in dips. Those at the Fermi level are averaged over about 0.1 eV, so beside a steep edge they take in its tail.", "The rest of the states lies in shells that aren't named, such as most elements' outer s, or in no orbital, as between the atoms. Most metals' empty p shells aren't projected on, so their neighbours' counts and shares take in part of that weight.", "The d shell of La is wide enough to take in part of the neighbours' states, so its weight in the filled states and at the Fermi level can be too high.", "The f shell of La is empty in the free atom, so its count is mixed in from other states, and its weight in the filled states and at the Fermi level depends much on the projection."], "structure": {"cell": {"a": 5.7, "c": 27.055}, "sites": [["La", "3a", 0, 0, 0], ["La", "6c", 0, 0, 0.1426], ["Ag", "6c", 0, 0, 0.3362], ["Al", "3b", 0, 0, 0.5], ["Al", "18h", 0.1629, 0.8371, 0.2522]], "relaxed_in": "r²SCAN", "starting_structure": "a calculated one from the Open Quantum Materials Database"}, "values": {"filled_shells": {"La 5d": {"electrons_per_atom": 2.4, "centre_eV": -2.04, "lower_mark_eV": -5.9, "upper_mark_eV": -0.3}, "La 4f": {"electrons_per_atom": 0.1, "centre_eV": -1.44, "lower_mark_eV": -4.6, "upper_mark_eV": -0.2}, "Ag 4d": {"electrons_per_atom": 9.7, "centre_eV": -5.7, "lower_mark_eV": -6.6, "upper_mark_eV": -4.6}, "Al 3p": {"electrons_per_atom": 2.2, "centre_eV": -2.9, "lower_mark_eV": -7.0, "upper_mark_eV": -0.7}}, "states_at_the_fermi_level_per_eV_per_atom": 0.41, "mean_states_per_eV_per_atom_in_ranges_from_the_fermi_level": {"−1.5 to 0 eV": 0.51, "−0.3 to 0 eV": 0.43, "0 to 0.3 eV": 0.34, "0 to 1.5 eV": 0.5}, "shares_at_the_fermi_level_percent": {"La 5d": 46, "Al 3p": 37, "La 4f": 4, "Ag 4d": 2, "the rest": 11}, "states_at_the_fermi_level_per_eV_per_atom_of_its_element": {"La 5d": 0.75, "La 4f": 0.069, "Ag 4d": 0.041, "Al 3p": 0.26}}, "ground_state": {"method": "r²SCAN", "program": "our DFT code", "energy_above_hull_meV_per_atom": 0, "magnetic_order": "none"}, "notes_on_the_results": {"notes": ["Within 1.5 eV of the Fermi level the density of states, per eV and atom and averaged over about 0.1 eV, is highest (0.80) at +1.35 eV. Within 1.5 eV of the Fermi level it is lowest (0.22) at +0.60 eV."]}, "run_times": {"this_property": ["Our DFT code, r²SCAN single point with density of states (12 atoms, 8×8×8 k-mesh, 14×14×14 k-mesh for the density of states): 29 s on 16 vCPUs (AMD EPYC)."]}}